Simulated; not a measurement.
{"formula": "V2Pd4Cu3", "space_group": "C2/m", "property": "relaxed structure and formation energy", "method": {"name": "r²SCAN", "program": "dft", "known_error": "On magnetic metals in our tests, it missed measured formation enthalpies by 0.08 eV per atom and volumes by 2% on average. Its competing phases and elements may have used any of our builds. Put on one zero, their energies agreed within 0.13 meV per atom in nine of ten, but about one magnetic run in fifty ended in another state."}, "notes": ["A learned potential took the relaxation's first steps, and DFT finished it. No distortion of lower symmetry was looked for, except any that an order of spins or orbitals brings, so the crystal may be unstable against one.", "The hull is built from a list of measured and predicted phases of these elements, in the same method. Most of those were relaxed by a learned potential and then loosely by DFT, which in a few left the potential's cell as it was.", "In our tests the cohesive energies of 22 transition metals missed by 0.4 eV per atom on average, and a compound carries its elements' errors in proportion.", "The states at the Fermi level are averaged over about 0.1 eV.", "A label such as Pd1 counts that element's sites, in the structure's order.", "The formation energy is relative to bcc V, fcc Pd (ferromagnetic in r²SCAN, unlike the real metal; the moments lower that metal by about 10 meV per Pd atom) and fcc Cu.", "Our list of phases has no other structure of this formula, so none was compared.", "r²SCAN can give a metal moments that are too large, or that the real one lacks, and can choose the wrong order."], "caution": "Some of these results are doubtful; see the notes after them.", "values": {"formation_energy_eV_per_atom": -0.18, "energy_above_hull_meV_per_atom": 30, "cohesive_energy_eV_per_atom": 4.34, "band_gap_eV": 0.0, "states_at_fermi_level_per_eV_per_atom": 0.63, "unenhanced_sommerfeld_coefficient_mJ_per_K2_per_mol_of_atoms": 1.49, "density_g_per_cm3": 9.77, "volume_Å3_per_atom": 13.56, "magnetic_order": "antiferromagnetic", "kind_of_order_is_decided_in_this_method": true, "net_moment_μB_per_formula_unit": 0.0, "dimensions_of_bonding": 3, "is_polar": false, "nearest_neighbours_Å": {"Pd–Cu": 2.61, "V–Pd": 2.63}, "neighbours": {"V": "7 Pd at 2.63 to 2.71 Å and 5 Cu (1 at 2.64, 2 at 2.69 and 2 at 2.72 Å) [cuboctahedron]", "Pd1": "6 Cu at 2.61 to 2.71 Å, 3 V (2 at 2.63 and 1 at 2.71 Å) and 3 Pd (1 at 2.71 and 2 at 2.72 Å) [cuboctahedron]", "Pd2": "4 Cu (2 at 2.65, 1 at 2.69 and 1 at 2.72 Å), 4 V (2 at 2.65, 1 at 2.69 and 1 at 2.70 Å) and 4 Pd (2 at 2.71 and 2 at 2.72 Å) [cuboctahedron]", "Cu1": "8 Pd (4 at 2.65, 2 at 2.67 and 2 at 2.69 Å) and 4 V at 2.72 Å [cuboctahedron]", "Cu2": "6 Pd at 2.61 to 2.72 Å, 3 Cu (2 at 2.64 and 1 at 2.65 Å) and 3 V (1 at 2.64 and 2 at 2.69 Å) [cuboctahedron]"}, "shortest_distances_of_other_pairs_Å": {"V–V": 3.78}, "lowest_mixture_of_other_formulas": [{"formula": "VPd2", "space_group": "Immm", "share_of_atoms": 0.667, "formation_energy_eV_per_atom": -0.314, "structure_is_from": "the Materials Project"}, {"formula": "Cu", "share_of_atoms": 0.333}], "energy_above_that_mixture_meV_per_atom": 30}, "structure": {"cell": {"a": 8.398, "b": 3.78, "c": 8.045, "beta": 107.07}, "sites": [["V", "4i", 0.3285, 0, 0.7752], ["Pd", "4i", 0.0097, 0, 0.3347], ["Pd", "4i", 0.3355, 0, 0.1114], ["Cu", "2a", 0, 0, 0], ["Cu", "4i", 0.335, 0, 0.4489]], "relaxed_in": "r²SCAN", "before_relaxation": {"source": "a calculated one from the Alexandria database", "space_group": "C2/m", "cell": {"a": 8.408, "b": 3.778, "c": 8.097, "beta": 105.95}, "sites": [["V", "4i", 0.3291, 0, 0.774], ["Pd", "4i", 0.0082, 0, 0.3315], ["Pd", "4i", 0.334, 0, 0.1109], ["Cu", "2a", 0, 0, 0], ["Cu", "4i", 0.3316, 0, 0.4476]]}}, "notes_on_the_results": {"notes": ["In its magnetic order, a distortion strains the crystal by up to 0.2% and shifts atoms by up to 0.01 Å, which is averaged out in the structure that is given."]}, "run_times": {"relaxation_and_ground_state": ["The learned potential PET-OMat, first guess at the structure, which DFT may not use (9 atoms): 9 s on 4 vCPUs (AMD EPYC).", "r²SCAN single point, 3 runs (9 atoms): from 12 s to 16 s (both of those: 72 k-points, spin-polarised) on 4 vCPUs (AMD EPYC), summing to 40 s.", "r²SCAN single point, 23 runs (spin-polarised): from 9 s (9 atoms, 320 k-points, light settings) to 2.0 min (36 atoms, 240 k-points) on 16 vCPUs (AMD EPYC), summing to 12 min.", "r²SCAN relaxation, 4 runs (spin-polarised): from 21 s (9 atoms, 300 k-points, 5 steps) to 2.0 min (36 atoms, 96 k-points, 5 steps) on 16 vCPUs (AMD EPYC), summing to 3.5 min.", "r²SCAN single point with band energies, 2 runs (18 atoms, 480 k-points, bands at 241 k-points, spin-polarised): 1.7 min each on 16 vCPUs (AMD EPYC).", "Together these used 5.0 vCPU-hours."]}}